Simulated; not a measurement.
{"defect": "a dangling bond on Ge, backed by three O", "passivant": "Cl", "place": "5.1 Å into the amorphous GeO₂ from interface 1, Ge(001) under nitrided GeO₂", "stack": "nitrided GeO₂ on Ge(001)", "series": ["one dangling bond's passivants (at H110, a dangling bond on Ge, backed by three O) in a stack of nitrided GeO₂ on Ge(001), by the passivant"], "model": "The clean cell has 193 atoms and is 11.4 × 11.4 Å in the plane. It repeats 17 Å of Ge and 11 Å of amorphous GeO₂, with no vacuum. In the plane the Ge has r²SCAN's lattice constant (a = 5.677 Å). The film is one small, fully bonded network of about 3.6 g/cm³, which stands in for the glass. It has five N atoms near interface 1 and three near interface 2, but its band edges and permittivity are taken as the pure oxide's. The channel's atoms with one, two and three bonds to O or N number 1, 7 and 0 at interface 1, and 4, 3 and 1 at interface 2. The cell is one of 48 networks that were annealed by switching bonds under a model of springs, with four H atoms on chosen sorts of site. The learned potential PET-MAD relaxed the lowest, and r²SCAN chose among eight for a low energy, a clean gap, a small field in the channel and a usual density. The cell was aged until 47 anneals and pushes with PET-MAD proposed nothing that r²SCAN put 0.01 eV lower. r²SCAN then relaxed its atoms and its period. A real interface has many local structures, and this is only one.", "method": "Plane-wave PAW DFT in our DFT code, with waves that fade out about a cutoff of 510 eV and end at 561, the one k-point (¼, ¼, ¼) and 0.01 eV of Gaussian smearing. The meta-GGA r²SCAN and the screened hybrid HSE06 each relaxed all the atoms, at a fixed lattice. The learned potential PET-MAD, which knows no charge, relaxed 11 starts of the bare defect and 40 with the passivant, and proposed their forms. Rough neutral single points, and then the relaxed states' orbitals, suggested which charges could be stable with the Fermi level between about -1.6 and 1.8 eV on HSE06's scale below. No charge past ±4 was tried, nor past ±2 in a cell that differs from the clean one only by an O atom or an added H. r²SCAN relaxed the likeliest forms, and any that were built by rule, with the charge +1, 0 or −1 when bare and 0 with the passivant. In each charge that the passivated one held, it also relaxed any new form among the lowest two that another learned potential found from those forms and 32 or more distortions. For the passivated defect that search had two rounds, whose starts and forms are counted together, repeats included. The second had more and other distortions, and handed up to twice as many forms to r²SCAN. HSE06 relaxed the lowest of them, and further starts. Each charge's lowest state was then solved again with a free spin and a search for lower electronic states. A charge counts only if it stays at the defect, and its periodic images are removed by this study's own solution of Komsa and Pasquarello's model for layered dielectrics. The single points are only of the charges that HSE06 holds. So small a cell can't show a shallow level. A layer's band edges are calculated apart, in the same functional on a k-mesh, and lined up by the potential at its inner atoms. They are the bulk material's, and lack a thin layer's confinement, though a monolayer's are those of the lone sheet. A crystal's have r²SCAN's shift from spin–orbit coupling, which nothing else has, and a glass's lie in the tails of its bands. No energy has vibrations or temperature.", "known_errors": "Against 10 measured activation energies of H₂'s reaction with dangling bonds and of the H's loss, with zero-point terms, HSE06 was 0.35 eV off on average (16% of their size). That missed our marks, but beat predicting no change between like cases. The others' mean misses were: HISS 0.36 eV (17%), r²SCAN 0.39 eV (18%). At the Si and Ge of a channel, its barriers counted from H₂ in the gas were on average 0.33 eV too low (21%), and its energies to free an H atom 0.48 eV too high (18%). Some of the measured barriers count from H₂ dissolved in the oxide, which could move that first error by 0.1 eV (6%) either way. Those are all in Si, SiGe, SiC or SiO₂, and no other material's, passivant's or step's energy was checked. r²SCAN's anharmonic X–H stretches were on average 2.6% from 12 measured ones, some of them on free surfaces. That failed our check, as it did no better between like cases than predicting no change. Against 10 measured levels of dangling bonds at Si and SiC under SiO₂, HSE06 was 0.58 eV off on average (28% of the gap). That failed our check, as it did no better between like cases than predicting no change. On Si its +1/0 levels were on average 0.31 eV too low (28%), and its 0/−1 levels 0.13 eV too high (12%). On SiC those of a C adatom over a second-layer C, which may not be the measured centre, were 2.01 eV too high (62%). Against 46 measured levels of main-group defects in bulk crystals, placed in the middle of such stacks' channels, HSE06 gave a value for 43, and was 0.13 eV off on average (7% of the gap). That missed our marks, but beat predicting no change between like cases. Against 24 measured levels of transition metals placed likewise, HSE06 was 0.18 eV off on average (13% of the gap). That passed our check. Against 9 measured levels in insulators, which are less surely assigned, HSE06 gave a value for 7, and was 0.54 eV off on average (8% of the insulator's calculated gap), mostly too low. That missed our marks, but beat predicting no change between like cases. Against 36 measured valence offsets at insulators, HSE06 was 0.73 eV off on average (36% of their size), mostly too low. That missed our marks, but beat predicting no change between like cases. HSE06's isotropic hyperfine couplings were a median of 22% from 9 measured ones. That missed our marks, but beat predicting no change between like cases. A 4×4 k-mesh moved r²SCAN's formation energies of seven defects by up to 0.03 eV (about 1%) in a stack on Si that is 12 Å wide, and a Si vacancy's by 0.18 eV (about 5%) in one of 11 Å. The search for forms had one round unless the method says two, and it can miss a lower one, above all in a glass. After one round, a harder search put some charge over 0.1 eV lower in r²SCAN in 18 of 70 random defects, by 0.55 eV on average (19% of those formation energies) and up to 1.3. After two, a third round did so in 8 of 50 others, by 0.47 eV on average (23% of those formation energies) and up to 1.0. A state with fewer than two unpaired electrons had our DFT code's light search for lower electronic states, and its standard one lowered none of 180 such states. In 139 defects, VASP's r²SCAN levels on the same structures differed by 0.02 eV on average (0.8% of the first layer's HSE06 gap). In 73 cases drawn at random, a wider search from another seed found a passivated form over 0.1 eV lower in r²SCAN for 21, by up to 3.44 eV (74% of its binding energy). In 69 cases, VASP's r²SCAN binding energy on the same structures differed by 0.03 eV on average (0.5%).", "notes": ["The stack was built round an H atom at this site, so a larger passivant may have less room than one that was there as the insulator grew.", "In each charge the search preferred forms in which the passivant stays as a cap on that atom. One with other bonds can be lower.", "Where a charge has rebonded, that goes into its binding and reaction energies too.", "Bare: In HSE06's charge +1 every held start rebonded, so that the defect left the site at which it was made, or spread into the glass. A level to a charge that stayed includes that rearrangement, which needn't be undone when the carrier returns.", "Bare: The defect may have further levels in its own layer's wider gap, since a charge whose orbital lies in the bands of Ge can't be kept on it here.", "With the passivant: No other charge was run, as no form had an orbital at the defect that could take one in that range. This cell can't show a shallow level.", "With the passivant: The defect may have further levels in its own layer's wider gap, since a charge whose orbital lies in the bands of Ge can't be kept on it here."], "conventions": "Edges, levels and orbitals count from each functional's own valence edge of Ge, where that layer comes nearest to the bare defect. A built-in field makes that edge vary with depth, which moves any energy that changes the charge. A binding energy is what it takes to remove the passivant, and a reaction energy is negative where passivation gives energy off. An energy at an edge or at mid-gap has the Fermi level there in Ge, and each defect in its lowest held charge. Atoms keep their numbers in the clean stack, added ones follow those, and z runs across the layers. Each near atom is at its periodic image nearest the defect, so a bond may cross the cell's edge. An IAO charge is an atom's charge in our DFT code's intrinsic atomic orbitals.", "band_edges_eV": {"HSE06": {"Ge": {"valence": 0.0, "conduction": 0.67}, "amorphous GeO₂": {"valence": -3.43, "conduction": 1.76}}, "HISS": {"Ge": {"valence": 0.0, "conduction": 0.93}, "amorphous GeO₂": {"valence": -3.93, "conduction": 2.35}}, "TASK": {"Ge": {"valence": 0.0, "conduction": 0.73}, "amorphous GeO₂": {"valence": -3.02, "conduction": 2.21}}, "r²SCAN": {"Ge": {"valence": 0.0, "conduction": 0.26}, "amorphous GeO₂": {"valence": -2.74, "conduction": 1.2}}, "G₀W₀ from HSE06, in the bulk crystal, on HSE06's scale, with no like correction to the defect's levels": {"known_error": "G₀W₀'s edges aren't shown to be better than the hybrids'.", "Ge": {"valence": -0.51, "conduction": 0.27}}}, "binding_energy_eV": {"against a free Cl atom": {"with both in charge 0": {"HSE06": 3.67, "HISS": 3.83, "r²SCAN": 3.81}, "at the valence edge": {"HSE06": 3.29, "HISS": 3.41, "r²SCAN": 3.67}, "at mid-gap": {"HSE06": 3.62, "HISS": 3.83, "r²SCAN": 3.8}, "at the conduction edge": {"HSE06": 3.42, "HISS": 3.61, "r²SCAN": 3.7}}}, "reaction_energy_at_mid-gap_eV": {"exchanging atoms with Cl₂ molecules": {"HSE06": -2.31, "HISS": -2.62, "r²SCAN": -2.51}, "from HCl, giving off 1/2 H₂": {"HSE06": -1.33, "HISS": -1.6, "r²SCAN": -1.54}}, "effect on the gap of Ge": {"bare, it has a deep level in the gap, with a charge that has rebonded; with the passivant, it is neutral across the gap": ["HSE06", "HISS", "r²SCAN"]}, "lowest_held_charges_as_the_Fermi_level_rises_through_that_gap": {"bare": {"HSE06": ["+1", "0", "−1"], "HISS": ["+1", "0", "−1"], "TASK": ["0", "−1"], "r²SCAN": ["+1", "0", "−1"]}, "passivated": {"HSE06": ["0"], "HISS": ["0"], "r²SCAN": ["0"]}}, "charge_transition_levels_eV": {"bare": {"+1/0": {"HSE06": 0.38, "HISS": 0.42, "TASK": -0.07, "r²SCAN": 0.14}, "0/−1": {"HSE06": 0.42, "HISS": 0.71, "TASK": 0.28, "r²SCAN": 0.15}}, "passivated": "No deep level was found."}, "agreement_of_the_functionals": {"spread_of_the_binding_energy_at_mid-gap": "0.21 eV, or 6% of HSE06's binding energy", "all_give_the_reaction_with_the_elements_one_sign": true, "all_give_one_effect_on_the_gap": true}, "bare_at_mid-gap_in_HSE06": [{"charge": "+1", "net_spin_moment_mu_B": 0, "atoms": [{"atom": "Ge109", "bonds_angstrom": {"O158": 1.722, "O155": 1.739, "O162": 1.767, "O143": 1.768}, "bond_angles_degrees": [100.0, 106.6, 108.2, 110.3, 114.9, 115.3], "iao_charge": 1.66, "iao_charge_in_the_clean_stack": 1.38}, {"atom": "Ge116", "bonds_angstrom": {"O143": 1.737, "N102": 1.849, "N101": 1.872, "O146": 1.911}, "bond_angles_degrees": [92.5, 102.7, 104.0, 105.7, 112.2, 134.9], "iao_charge": 1.43, "iao_charge_in_the_clean_stack": 1.47}, {"atom": "O162", "bonds_angstrom": {"Ge109": 1.767, "Ge126": 1.782}, "bond_angles_degrees": [151.0], "iao_charge": -0.84, "iao_charge_in_the_clean_stack": -0.81}], "new_bonds_angstrom": {"Ge109–O162": 1.77, "Ge116–O146": 1.91}, "broken_bonds_angstrom": {"Ge116–O162": 2.75}, "largest_move_of_a_host_atom_angstrom": {"within 5 Å": 1.52, "beyond": 1.25}, "included_correction_for_periodic_images_eV": 0.02}], "passivated_in_HSE06": [{"charge": "0", "net_spin_moment_mu_B": 0, "atoms": [{"atom": "Cl194", "bonds_angstrom": {"Ge109": 2.12}, "iao_charge": -0.23}, {"atom": "Ge109", "bonds_angstrom": {"O143": 1.725, "O158": 1.733, "O155": 1.746, "Cl194": 2.12}, "bond_angles_degrees": [103.8, 106.8, 107.6, 109.6, 112.8, 116.3], "iao_charge": 1.5, "iao_charge_in_the_clean_stack": 1.38}], "new_bonds_angstrom": {"Ge109–Cl194": 2.12}, "largest_move_of_a_host_atom_angstrom": {"within 5 Å": 0.21, "beyond": 0.09}, "included_correction_for_periodic_images_eV": 0.0, "near_atoms_angstrom": {"Cl194": [-0.97, 0.09, 0.41], "Ge109": [0.97, -0.09, -0.41], "O143": [0.82, 0.08, -2.12], "O155": [1.96, 1.16, 0.31], "O158": [1.75, -1.63, -0.21], "O164": [-0.7, -2.97, 0.22], "O144": [0.63, 1.16, 2.8], "O192": [-1.06, 2.19, -2.05], "Ge136": [2.22, 1.24, 2.05], "Ge121": [1.03, -3.12, 0.31], "O142": [-2.32, -0.35, -2.58], "Ge127": [-2.53, 1.3, -2.24], "Ge130": [-1.92, -2.85, 1.46], "O151": [-1.49, -2.04, 2.95], "Ge116": [2.0, 0.55, -3.31], "O156": [-3.6, 1.41, -0.89], "O190": [-3.35, -2.08, 0.78], "O169": [-3.47, 2.12, 1.76], "O162": [3.6, 0.12, -2.74]}}], "run_times": ["r²SCAN relaxation in our DFT code, 5 runs (192 to 193 atoms): 110 to 1,097 s each on 16 vCPUs (AMD EPYC, Intel Xeon).", "search of the defect's forms with the learned potential PET-MAD, 3 runs (192 to 193 atoms): 134 to 218 s each on 16 vCPUs (Intel Xeon).", "r²SCAN single point with a search for lower states in our DFT code, 4 runs (192 to 193 atoms): 179 to 800 s each on 16 vCPUs (AMD EPYC, Intel Xeon).", "r²SCAN rough single points on the proposed forms in our DFT code, 2 runs (192 to 193 atoms): 108 to 251 s each on 16 vCPUs (AMD EPYC).", "HSE06 relaxation in our DFT code, 4 runs (192 to 193 atoms): 240 to 2,107 s each on 32 vCPUs (AMD EPYC, Intel Xeon).", "HSE06 single point with a search for lower states in our DFT code, 5 runs (192 to 193 atoms): 41 to 82 s each on one H100.", "HISS single point with a search for lower states in our DFT code, 5 runs (192 to 193 atoms): 56 to 98 s each on one H100.", "TASK single point with a search for lower states in our DFT code, 4 runs (192 to 193 atoms): 161 to 617 s each on 16 vCPUs (AMD EPYC, AMD EPYC 9755, AMD EPYC 9R45, Intel Xeon 6975P-C).", "r²SCAN relaxation in our DFT code, 3 runs (193 atoms): 16 to 20 s each on one H100.", "relaxations with a learned potential, and not DFT, 2 runs (193 atoms): 5 to 10 s each on one shared H100.", "r²SCAN single point with a search for lower states in our DFT code (193 atoms): 15 s on one H100.", "HSE06 relaxation in our DFT code (193 atoms): 21 s on one H100."]}